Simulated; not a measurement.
{"formula": "SiAs2Te4", "space_group": "R-3m", "property": "plasma frequency and Fermi velocity", "method": {"name": "r²SCAN+rVV10", "program": "The DFT code and BoltzTraP2 26.3.1", "known_error": "In our tests on 28 metals, its plasma frequencies missed the measured ones by 13% in the median and were mostly too high, most of all in the magnets Fe and FeSn, at 1.7 and 2.6 times the measured."}, "notes": ["The sums over the Fermi surface are at 300 K, without spin–orbit coupling. The plasma frequency is Drude's, unscreened. All electrons are taken to have one mean free path λ, which isn't calculated. Correlations that make electrons heavier are left out."], "caution": "Some of these results are doubtful; see the notes after them.", "values": {"plasma_frequency_eV": 0.76, "rms_fermi_velocity_1e5_m_per_s": 4.66, "resistivity_times_mean_free_path_1e-16_ohm_m2": 432, "lowest_plasma_frequency_eV": 0.65, "highest_plasma_frequency_eV": 0.81, "resistivity_times_mean_free_path_along_best_axis_1e-16_ohm_m2": 398, "resistivity_times_mean_free_path_along_worst_axis_1e-16_ohm_m2": 522}, "structure": {"cell": {"a": 4.058, "c": 39.458}, "sites": [["Si", "3a", 0, 0, 0], ["As", "6c", 0, 0, 0.4227], ["Te", "6c", 0, 0, 0.1294], ["Te", "6c", 0, 0, 0.2918]], "relaxed_in": "r²SCAN+rVV10", "starting_structure": "a calculated one from the Alexandria database"}, "ground_state": {"method": "r²SCAN+rVV10", "program": "dft", "energy_above_hull_meV_per_atom": 113, "magnetic_order": "none"}, "notes_on_the_results": {"notes": ["The plasma frequency is 0.81 eV in the ab plane and 0.65 along c, with a root mean square of 0.76.", "The resistivity times λ is 398 × 10⁻¹⁶ Ω m² in the ab plane and 522 along c, with a harmonic mean of 432.", "A check of the slopes at some points suggests that the interpolation makes the plasma frequency about 6% too low.", "In this method it has few carriers, whose number rests on a slight overlap of the bands, so these figures are only rough.", "The remaining notes are on the crystal's structure and ground state.", "The ground state's bands, in r²SCAN+rVV10, touch or overlap only slightly, and that functional can close a real gap."]}, "run_times": {"this_property": ["r²SCAN+rVV10 single point with band energies (7 atoms, 128 k-points, bands at 49 k-points): 9 s on 4 vCPUs (AMD EPYC).", "r²SCAN+rVV10 single point with band energies, 19 runs (7 atoms, 128 k-points): from 5 s (bands at 111 k-points) to 41 s (bands at 2,455 k-points) on 16 vCPUs (AMD EPYC), summing to 7.3 min.", "BoltzTraP2, band interpolation and Boltzmann transport, 5 runs (7 atoms, 3 bands): from 2 s (49 irreducible k-points) to 34 s (2,475 irreducible k-points) on 4 vCPUs (Intel Xeon), summing to 50 s.", "BoltzTraP2, band interpolation and Boltzmann transport, 2 runs (7 atoms, 3 bands): 3.2 min (6,860 irreducible k-points) and 19 min (14,730 irreducible k-points) on 32 vCPUs.", "Together these used 14 vCPU-hours."]}}